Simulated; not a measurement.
{"formula": "Al2Te2IBr", "space_group": "Cm", "property": "Bader charges", "method": {"name": "r²SCAN+rVV10, with Bader's analysis of the density", "program": "our DFT code", "known_error": "In our tests on over 100 crystals, our DFT code's and VASP's mean charges of an element differed by 0.01 e in the median, and by about 0.3 e at most, in perchlorates, where our DFT code's match a calculation with all the electrons."}, "notes": ["Sites are numbered by element in the order of the structure's list, and are given only where an element's atoms differ by 0.05 e or more.", "A Bader charge is not an oxidation state: in a salt it's usually smaller, and in an alloy it also counts how the atoms share the space.", "Our own script averages the atoms' charges, and gives any maximum of the density on a bond between two like atoms of a non-metal or metalloid to those atoms.", "The values leave out spin–orbit coupling.", "The remaining notes are on the crystal's structure and ground state.", "The gap in r²SCAN+rVV10 is typically 20 to 30% too narrow, by our tests.", "With spin–orbit coupling a gap in r²SCAN+rVV10 is usually too narrow, so it needn't be nearer the real one than the gap without."], "caution": "The crystal's structure or ground state is in some doubt; see the notes after the results.", "structure": {"cell": {"a": 15.705, "b": 4.085, "c": 6.686, "beta": 94.14}, "sites": [["Al", "2a", 0, 0, 0], ["Al", "2a", 0.3394, 0, 0.0816], ["Te", "2a", 0.4985, 0, 0.2542], ["Te", "2a", 0.8406, 0, 0.8272], ["I", "2a", 0.2283, 0, 0.3291], ["Br", "2a", 0.1006, 0, 0.7725]], "relaxed_in": "r²SCAN+rVV10", "starting_structure": "a calculated one from the Open Quantum Materials Database"}, "values": {"mean_charges_e": {"Al": 2.08, "Te": -1.32, "I": -0.72, "Br": -0.8}, "charges_of_unlike_sites_e": {"Al1": 2.11, "Al2": 2.05}, "mean_basin_volumes_Å3": {"Al": 7.6, "Te": 51.2, "I": 51.2, "Br": 43.9}}, "ground_state": {"method": "r²SCAN+rVV10", "program": "our DFT code", "energy_above_hull_meV_per_atom": 19, "magnetic_order": "none"}, "notes_on_the_results": {"notes": ["The remaining notes are on the crystal's structure and ground state.", "The crystal's relaxation moved far from the starting structure."]}, "run_times": {"this_property": ["Our DFT code, r²SCAN+rVV10 single point with Bader charges (6 atoms, 200 k-points): 44 s on 4 vCPUs (Intel Xeon)."]}}